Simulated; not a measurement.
{"formula": "Cs3AlTe3", "space_group": "P2_1/c", "property": "Bader charges", "method": {"name": "r²SCAN+rVV10, with Bader's analysis of the density", "program": "our DFT code", "known_error": "In our tests on over 100 crystals, our DFT code's and VASP's mean charges of an element differed by 0.01 e in the median, and by about 0.3 e at most, in perchlorates, where our DFT code's match a calculation with all the electrons."}, "notes": ["A Bader charge is not an oxidation state: in a salt it's usually smaller, and in an alloy it also counts how the atoms share the space.", "Our own script averages the atoms' charges, and gives any maximum of the density on a bond between two like atoms of a non-metal or metalloid to those atoms.", "The values leave out spin–orbit coupling.", "The remaining notes are on the crystal's structure and ground state.", "The gap in r²SCAN+rVV10 is typically 20 to 30% too narrow, by our tests.", "With spin–orbit coupling a gap in r²SCAN+rVV10 is usually too narrow, so it needn't be nearer the real one than the gap without."], "caution": "The crystal's structure or ground state is in some doubt; see the notes after the results.", "structure": {"cell": {"a": 9.04, "b": 14.28, "c": 11.875, "beta": 125.96}, "sites": [["Cs", "4e", 0.1239, 0.1232, 0.4896], ["Cs", "4e", 0.1445, 0.0825, 0.8861], ["Cs", "4e", 0.3795, 0.6853, 0.5879], ["Al", "4e", 0.4304, 0.0602, 0.3401], ["Te", "4e", 0.1405, 0.1659, 0.1925], ["Te", "4e", 0.3595, 0.6099, 0.8887], ["Te", "4e", 0.3865, 0.5634, 0.2656]], "relaxed_in": "r²SCAN+rVV10", "starting_structure": "a measured one from the Crystallography Open Database"}, "values": {"mean_charges_e": {"Cs": 0.76, "Al": 1.97, "Te": -1.42}, "mean_basin_volumes_Å3": {"Cs": 41.9, "Al": 8.5, "Te": 58.4}}, "ground_state": {"method": "r²SCAN+rVV10", "program": "our DFT code", "energy_above_hull_meV_per_atom": 0, "magnetic_order": "none"}, "notes_on_the_results": {"notes": ["The remaining notes are on the crystal's structure and ground state.", "The ground state's band edges weren't searched for again with spin–orbit coupling, so its gap with that may be too wide."]}, "run_times": {"this_property": ["Our DFT code, r²SCAN+rVV10 single point with Bader charges (28 atoms, 32 k-points): 60 s on 16 vCPUs (AMD EPYC)."]}}